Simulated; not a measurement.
{"formula": "FeCoGa2", "space_group": "P4/mmm", "property": "relaxed structure and formation energy", "method": {"name": "r²SCAN", "program": "dft", "known_error": "On magnetic metals in our tests, it missed measured formation enthalpies by 0.08 eV per atom and volumes by 2% on average. Its competing phases and elements may have used one too. Put on one zero, their energies agreed within 0.13 meV per atom in nine of ten, but about one magnetic run in fifty ended in another state."}, "notes": ["A learned potential took the relaxation's first steps, and DFT finished it. No distortion of lower symmetry was looked for, except any that an order of spins or orbitals brings, so the crystal may be unstable against one.", "The hull is built from a list of measured and predicted phases of these elements, in the same method. Most of those were relaxed by a learned potential and then loosely by DFT, which in a few left the potential's cell as it was.", "In our tests the cohesive energies of 22 transition metals missed by 0.4 eV per atom on average, and a compound carries its elements' errors in proportion.", "The states at the Fermi level are averaged over about 0.1 eV.", "The formation energy is relative to ferromagnetic bcc Fe, ferromagnetic fcc Co (lower in r²SCAN than its usual form) and α-Ga.", "r²SCAN puts the magnetic metals Cr, Fe and Co too low in energy beside many of their compounds, so one that has been made can seem unstable, most of all where that element is among its competing phases. In our tests, the formation energies of CoSb, Co₂P, Zr₂Co, HfCo₂, FeGe, FeSi and Cr₃Si lay about 0.1 to 0.2 eV per atom above measured ones, but those of Pt's alloys with Cr or Fe (CrPt₃, FePt, FePt₃ and Fe₃Pt) lay about as far below.", "r²SCAN can give a metal moments that are too large, or that the real one lacks, and can choose the wrong order."], "structure": {"cell": {"a": 4.188, "c": 2.751}, "sites": [["Fe", "1a", 0, 0, 0], ["Co", "1c", 0.5, 0.5, 0], ["Ga", "2e", 0, 0.5, 0.5]], "relaxed_in": "r²SCAN", "before_relaxation": {"source": "a calculated one from the Open Quantum Materials Database", "space_group": "P4/mmm", "cell": {"a": 4.08, "c": 2.865}, "sites": [["Fe", "1a", 0, 0, 0], ["Co", "1c", 0.5, 0.5, 0], ["Ga", "2e", 0, 0.5, 0.5]]}}, "values": {"formation_energy_eV_per_atom": -0.06, "energy_above_hull_meV_per_atom": 128, "cohesive_energy_eV_per_atom": 3.83, "band_gap_eV": 0.0, "states_at_fermi_level_per_eV_per_atom": 0.34, "unenhanced_sommerfeld_coefficient_mJ_per_K2_per_mol_of_atoms": 0.81, "density_g_per_cm3": 8.75, "volume_Å3_per_atom": 12.06, "magnetic_order": "antiferromagnetic", "kind_of_order_is_decided_in_this_method": true, "net_moment_μB_per_formula_unit": 0.0, "dimensions_of_bonding": 3, "is_polar": false, "nearest_neighbours_Å": {"Co–Ga": 2.51, "Fe–Ga": 2.51}, "neighbours": {"Fe": "8 Ga at 2.51 Å and 2 Fe at 2.75 Å", "Co": "8 Ga at 2.51 Å and 2 Co at 2.75 Å", "Ga": "4 Fe at 2.51 Å, 4 Co at 2.51 Å and 2 Ga at 2.75 Å"}, "shortest_distances_of_other_pairs_Å": {"Fe–Co": 2.96}, "lowest_mixture_of_other_formulas": [{"formula": "CoGa3", "space_group": "P4_2/mnm", "share_of_atoms": 0.5, "formation_energy_eV_per_atom": -0.187, "structure_is_from": "the Materials Project"}, {"formula": "Fe3Ga", "space_group": "Pm-3m", "share_of_atoms": 0.25, "formation_energy_eV_per_atom": -0.126, "structure_is_from": "the Materials Project"}, {"formula": "Co2FeGa", "space_group": "Fm-3m", "share_of_atoms": 0.25, "formation_energy_eV_per_atom": -0.252, "structure_is_from": "the Materials Project"}], "energy_above_that_mixture_meV_per_atom": 128}, "notes_on_the_results": {"notes": ["Another structure of this formula, one from the Materials Project in space group P4/mmm too but with its atoms arranged differently, lies 35 meV per atom below the crystal. That structure has a formation energy of −0.096 eV per atom and 12.2 Å³ per atom, and is listed with 4 atoms in its primitive cell. On its own mesh of k-points, that structure's gap is zero in r²SCAN."]}, "run_times": {"relaxation_and_ground_state": ["The learned potential PET-OMat, first guess at the structure, which DFT may not use (4 atoms): 10 s on 4 vCPUs (Intel Xeon).", "r²SCAN single point, 29 runs: from 5 s (8 atoms, 490 k-points, spin-polarised, light settings) to 91 s (16 atoms, 1,024 k-points, spin-polarised) on 4 vCPUs, summing to 7.8 min.", "r²SCAN relaxation, 4 runs (spin-polarised): from 10 s (4 atoms, 784 k-points, 6 steps) to 48 s (8 atoms, 2,048 k-points, 7 steps) on 16 vCPUs (AMD EPYC), summing to 82 s.", "r²SCAN relaxation, 2 runs (spin-polarised): 23 s (8 atoms, 400 k-points, 4 steps) and 59 s (16 atoms, 200 k-points, 6 steps) on 4 vCPUs.", "r²SCAN single point, 4 runs (4 atoms, spin-polarised, light settings): from 53 s (980 k-points) to 1.9 min (896 k-points) on 4 vCPUs, summing to 5.7 min.", "r²SCAN single point with band energies (8 atoms, 2,048 k-points, bands at 228 k-points, spin-polarised): 82 s on 4 vCPUs (AMD EPYC).", "Together these used 87 vCPU-minutes."]}}